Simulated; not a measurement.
{"formula": "Ca2MgS3", "space_group": "Immm", "property": "dielectric response", "method": {"name": "r²SCAN perturbation theory, at 0 K", "program": "dft", "known_error": "In our tests against measurements, in r²SCAN, electronic permittivities of main-group and closed-shell compounds were typically 4% too high (65 crystals), and static ones from 20 to 40 were 16% off (20, mostly measured at room temperature)."}, "notes": ["The indices and the reflectance, at normal incidence, hold well below the gap and above the vibrations, and the polarisability is by Clausius and Mossotti's relation. A single permittivity is a mean over directions, and the single index and the reflectance follow from the mean electronic permittivity. The principal indices are listed lowest first, and the birefringence is their spread.", "Tensors have x along a and y in the plane of a and b, and a Born tensor is that of the atom at its site's listed position, with a row for each direction of the field. An element's sites are numbered in the structure's order.", "The listed frequencies are harmonic, at Γ and transverse, with each degenerate set given once. Stability away from Γ wasn't calculated.", "The remaining notes are on the crystal's structure and ground state.", "The gap in r²SCAN is typically 20 to 30% too narrow, by our tests."], "caution": "The crystal's structure or ground state is in some doubt; see the notes after the results.", "values": {"static_permittivity": 21.0, "electronic_permittivity": 4.74, "ionic_permittivity": 16.3, "refractive_index": 2.18, "principal_refractive_indices": [2.175, 2.176, 2.18], "birefringence": 0.005, "reflectance_below_the_gap": 0.137, "electronic_polarisability_Å3_per_formula_unit": 16.9, "static_permittivity_tensor": [[12.4, 0, 0], [0, 38.5, 0], [0, 0, 12.1]], "electronic_permittivity_tensor": [[4.73, 0, 0], [0, 4.74, 0], [0, 0, 4.75]], "born_charges_e": [{"site": "Ca", "mean": 2.33, "tensor": [[2.3, 0, 0], [0, 2.3, 0], [0, 0, 2.39]]}, {"site": "Mg", "mean": 2.37, "tensor": [[2.43, 0, 0], [0, 2.41, 0], [0, 0, 2.28]]}, {"site": "S1", "mean": -2.36, "tensor": [[-2.33, 0, 0], [0, -2.37, 0], [0, 0, -2.37]]}, {"site": "S2", "mean": -2.33, "tensor": [[-2.35, 0, 0], [0, -2.32, 0], [0, 0, -2.34]]}], "infrared_active_frequencies_cm-1": [76, 156, 179, 206, 216, 243, 264, 277, 283], "permittivity_that_each_adds": [10.0, 0.01, 0.48, 1.74, 1.71, 0.39, 0.81, 0.74, 0.34], "other_optical_frequencies_cm-1": [155, 166, 198, 225, 258, 280], "highest_polar_longitudinal_frequency_cm-1": 375}, "structure": {"cell": {"a": 3.899, "b": 5.594, "c": 11.725}, "sites": [["Ca", "4i", 0, 0, 0.3325], ["Mg", "2a", 0, 0, 0], ["S", "2d", 0.5, 0, 0.5], ["S", "4j", 0.5, 0, 0.1548]], "relaxed_in": "r²SCAN", "starting_structure": "a calculated one from the Alexandria database"}, "ground_state": {"method": "r²SCAN", "program": "dft", "energy_above_hull_meV_per_atom": 40, "magnetic_order": "none"}, "notes_on_the_results": {"notes": ["Of the 16.3 that the ions add to the mean permittivity, 10.0 comes from the vibration at 76 cm⁻¹ (kinetic energy 73% Mg and 26% S), 1.74 from that at 206 cm⁻¹ (64% S and 30% Mg) and 1.71 from that at 216 cm⁻¹ (65% S and 34% Ca). The polar vibrations' mean frequency, weighted by what each adds and taken over inverse squares, is 93 cm⁻¹.", "The lowest optical vibration's kinetic energy is 73% Mg and 26% S, and the highest one's 82% S and 18% Ca.", "The structure's symmetry forbids piezoelectricity.", "The remaining notes are on the crystal's structure and ground state.", "Another structure of this formula, one from OQMD in space group P-3m1, lies 13 meV per atom below the crystal."]}, "run_times": {"this_property": ["r²SCAN DFPT Γ-point phonons, permittivity and Born charges with their ground state (6 atoms, 64 k-points, further k-points of its own for the field's response): 46 s on 4 vCPUs (Intel Xeon).", "r²SCAN DFPT Γ-point phonons with their ground state (6 atoms, 320 k-points): 28 s on 16 vCPUs (Intel Xeon).", "Together these used 11 vCPU-minutes."]}}